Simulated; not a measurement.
{"formula": "LaRhGa4", "space_group": "Pmma", "property": "relaxed structure and formation energy", "method": {"name": "r²SCAN", "program": "dft", "known_error": "On alloys and other crystals with few anions or none in our tests, it missed measured formation enthalpies by 0.05 eV per atom and volumes by 1.5% on average. Its competing phases and elements may have used any of our builds. Put on one zero, their energies agreed within 0.13 meV per atom in nine of ten, but about one magnetic run in fifty ended in another state."}, "notes": ["A learned potential took the relaxation's first steps, and DFT finished it. No distortion of lower symmetry was looked for, except any that an order of spins or orbitals brings, so the crystal may be unstable against one.", "The hull is built from a list of measured and predicted phases of these elements, in the same method. Most of those were relaxed by a learned potential and then loosely by DFT, which in a few left the potential's cell as it was.", "In our tests the cohesive energies of 22 transition metals missed by 0.4 eV per atom on average, and a compound carries its elements' errors in proportion.", "The states at the Fermi level are averaged over about 0.1 eV.", "A label such as Ga1 counts that element's sites, in the structure's order.", "The formation energy is relative to double hcp La, fcc Rh and α-Ga."], "values": {"formation_energy_eV_per_atom": -0.676, "energy_above_hull_meV_per_atom": 60, "cohesive_energy_eV_per_atom": 4.13, "band_gap_eV": 0.0, "states_at_fermi_level_per_eV_per_atom": 0.26, "unenhanced_sommerfeld_coefficient_mJ_per_K2_per_mol_of_atoms": 0.6, "density_g_per_cm3": 7.62, "volume_Å3_per_atom": 18.91, "magnetic_order": "none", "dimensions_of_bonding": 3, "is_polar": false, "nearest_neighbours_Å": {"Rh–Ga": 2.36, "La–Rh": 3.06}, "neighbours": {"La": "1 Rh at 3.06 Å and 12 Ga at 3.12 to 3.39 Å", "Rh": "8 Ga (2 at 2.36, 4 at 2.65 and 2 at 2.69 Å) and 1 La at 3.06 Å", "Ga1": "2 Rh at 2.36 Å (180° apart), 8 Ga (4 at 2.85 and 4 at 3.05 Å) and 2 La at 3.27 Å [distorted cuboctahedron]", "Ga2": "2 Rh at 2.69 Å, 8 Ga (4 at 2.85, 2 at 2.87 and 2 at 3.04 Å) and 2 La at 3.12 Å [distorted cuboctahedron]", "Ga3": "2 Rh at 2.65 Å, 6 Ga at 2.84 to 3.05 Å and 4 La (2 at 3.23 and 2 at 3.39 Å)"}, "lowest_mixture_of_other_formulas": [{"formula": "La2Rh3Ga9", "space_group": "Cmcm", "share_of_atoms": 0.753, "formation_energy_eV_per_atom": -0.75, "structure_is_by_analogy": true}, {"formula": "La3Ga8", "space_group": "Immm", "share_of_atoms": 0.177, "formation_energy_eV_per_atom": -0.727, "structure_is_from": "Alexandria"}, {"formula": "La2RhGa10", "space_group": "I4/mmm", "share_of_atoms": 0.07, "formation_energy_eV_per_atom": -0.608, "structure_is_by_analogy": true}], "energy_above_that_mixture_meV_per_atom": 60}, "structure": {"cell": {"a": 7.673, "b": 4.174, "c": 7.085}, "sites": [["La", "2e", 0.25, 0, 0.3736], ["Rh", "2e", 0.25, 0, 0.8052], ["Ga", "2a", 0, 0, 0], ["Ga", "2f", 0.25, 0.5, 0.0457], ["Ga", "4j", 0.065, 0.5, 0.6932]], "relaxed_in": "r²SCAN", "before_relaxation": {"source": "a calculated one from the Alexandria database", "space_group": "Pmma", "cell": {"a": 7.699, "b": 4.206, "c": 7.153}, "sites": [["La", "2e", 0.25, 0, 0.3742], ["Rh", "2e", 0.25, 0, 0.8008], ["Ga", "2a", 0, 0, 0], ["Ga", "2f", 0.25, 0.5, 0.0467], ["Ga", "4j", 0.0624, 0.5, 0.691]]}}, "notes_on_the_results": {"notes": ["Another structure of this formula, one from Alexandria in space group Cmcm, lies 16 meV per atom below the crystal. That structure has a formation energy of −0.692 eV per atom and 19.1 Å³ per atom, and is listed with 12 atoms in its primitive cell. On its own mesh of k-points, that structure's gap is zero in r²SCAN.", "No lower state came from starting with parallel or opposed spins.", "Its electrons could fill whole bands, but these overlap the next by at least 0.82 eV."]}, "run_times": {"relaxation_and_ground_state": ["The learned potential PET-MAD, first guess at the structure, which DFT may not use (12 atoms): 10 s on 4 vCPUs (AMD EPYC).", "r²SCAN single point, 6 runs (12 atoms): from 13 s (144 k-points, light settings) to 44 s (144 k-points, spin-polarised, light settings) on 4 vCPUs (Intel Xeon), summing to 2.9 min.", "r²SCAN single point, 5 runs: from 10 s to 22 s (both of those: 24 atoms, 72 k-points, spin-polarised, light settings) on 16 vCPUs, summing to 76 s.", "r²SCAN relaxation, 2 runs (12 atoms): 15 s (168 k-points, 5 steps) and 27 s (400 k-points, 4 steps) on 16 vCPUs (Intel Xeon).", "r²SCAN single point with band energies (12 atoms, 224 k-points, bands at 198 k-points): 21 s on 16 vCPUs (Intel Xeon).", "Together these used 49 vCPU-minutes."]}}